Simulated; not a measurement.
{"formula": "Sc5MgIn2", "space_group": "Amm2", "property": "orbital make-up of the electronic states", "method": {"name": "r²SCAN, with Löwdin's projections of the states", "program": "our DFT code", "known_error": "In our tests on 61 crystals, our DFT code and VASP agreed within 0.05 eV on a centre and 1 point on a share nine times in ten, but another choice of orbitals often changes a share by 10 to 60% of itself, and typically moves a centre by 0.1 eV, or by 0.3 for an early metal's d and 0.7 for a metal's p."}, "notes": ["Our DFT code projects the states on free atoms' orbitals, made orthogonal by Löwdin's method, and our own script averages over energy, so counts and shares are approximate.", "A shell's centre is the mean energy of the middle 80% of its filled states, over all its element's atoms, and its marks are the means around their 10% and 90% points. Its count includes its share of the bonds, so a formally empty shell has one too.", "Energies are from the Fermi level, and states are counted down to −17 eV. A shell may have gaps between its marks, so its centre is a mean and needn't be a level. Weight in a distant band can pull a mark far out, and the centre too.", "Densities of states are of both spins, and are converged to about 5%, except beside narrow peaks and in dips. Those at the Fermi level are averaged over about 0.1 eV, so beside a steep edge they take in its tail.", "The rest of the states lies in shells that aren't named, such as most elements' outer s, or in no orbital, as between the atoms. Most metals' empty p shells aren't projected on, so their neighbours' counts and shares take in part of that weight.", "The d shell of Sc is wide enough to take in part of the neighbours' states, so its weight in the filled states and at the Fermi level can be too high.", "These states are calculated without spin–orbit coupling, which would split In 5p.", "The remaining notes are on the crystal's structure and ground state.", "r²SCAN can give a metal moments that are too large, or that the real one lacks, and can choose the wrong order."], "caution": "The crystal's structure or ground state is in some doubt; see the notes after the results.", "values": {"filled_shells": {"Sc 3d": {"electrons_per_atom": 1.9, "centre_eV": -1.15, "lower_mark_eV": -3.5, "upper_mark_eV": -0.2}, "In 5s": {"electrons_per_atom": 1.3, "centre_eV": -5.89, "lower_mark_eV": -7.0, "upper_mark_eV": -3.2}, "In 5p": {"electrons_per_atom": 3.0, "centre_eV": -1.99, "lower_mark_eV": -3.9, "upper_mark_eV": -0.7}}, "states_at_the_fermi_level_per_eV_per_atom": 0.75, "mean_states_per_eV_per_atom_in_ranges_from_the_fermi_level": {"−1.5 to 0 eV": 0.85, "−0.3 to 0 eV": 0.76, "0 to 0.3 eV": 0.89, "0 to 1.5 eV": 1.06}, "shares_at_the_fermi_level_percent": {"Sc 3d": 83, "In 5p": 7, "the rest": 10}, "states_at_the_fermi_level_per_eV_per_atom_of_its_element": {"Sc 3d": 0.99, "In 5s": 0.009, "In 5p": 0.21}}, "structure": {"cell": {"a": 5.188, "b": 6.531, "c": 10.815}, "sites": [["Sc", "2a", 0, 0, 0], ["Sc", "4d", 0, 0.2425, 0.2497], ["Sc", "4e", 0.5, 0.2475, 0.4332], ["Mg", "2b", 0.5, 0, 0.6878], ["In", "2a", 0, 0, 0.5018], ["In", "2b", 0.5, 0, 0.1755]], "relaxed_in": "r²SCAN", "starting_structure": "a calculated one from the Open Quantum Materials Database"}, "ground_state": {"method": "r²SCAN", "program": "our DFT code", "energy_above_hull_meV_per_atom": 29, "magnetic_order": "ferromagnetic", "kind_of_order_is_decided_in_this_method": false}, "notes_on_the_results": {"notes": ["Within 1.5 eV of the Fermi level the density of states, per eV and atom and averaged over about 0.1 eV, is highest (1.35) at the upper end of that range. Within 1.5 eV of the Fermi level it is lowest (0.63) at the lower end of that range.", "The remaining notes are on the crystal's structure and ground state.", "The magnetic order is undecided, since the lowest states are too close to rank with confidence."]}, "run_times": {"this_property": ["Our DFT code, r²SCAN single point with density of states (8 atoms, 7×7×7 k-mesh, 1,872-point k-mesh for the density of states, spin-polarised): 57 s on 16 vCPUs (AMD EPYC)."]}}